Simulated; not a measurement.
{"formula": "BaClF", "space_group": "P4/nmm", "property": "relaxed structure and ground state", "method": {"name": "r²SCAN+D4", "program": "dft", "in_general": "The crystal is relaxed with density functional theory in a plane-wave PAW code, using r²SCAN+D4, with spin. That is r²SCAN, a meta-GGA functional, with the D4 correction for dispersion forces. DFT starts from a learned potential's guess (PET-MAD or PET-OMat) where that lies near the starting structure, and from the starting structure too where the guess goes far. A few collinear magnetic orders are tried wherever a moment survives, and the relaxation keeps the starting symmetry unless such an order lowers it. All this is at 0 K, for perfectly ordered crystals, without zero-point energy, spin–orbit coupling or a Hubbard U. D4 adds an attraction between pairs of atoms, whose strength goes by their elements, their numbers of neighbours and their estimated charges, and a term for triples. For many elements the pairs' strength can change abruptly with the number of neighbours, which put steps of up to 40 meV per atom in the energies of their measured crystals as we scaled the cells. Such steps turned up with Be, Na, Mg, K, Ca, Cr, Mn, Fe, Co, Ni, Rb, Sr, Tc, Ru, Pd, In, Sn, Cs, Ba, Eu, Re, Os, Tl and Pb, though seldom with some of them. Smaller ones, of up to about 7 meV per atom, also turned up with some of the other elements, most often Mo and W."}, "notes": ["The dispersion term of r²SCAN+D4 can change abruptly with an atom's number of neighbours. As we scaled measured crystals' cells, this put steps of up to 10 meV per atom in the energies of some with Ba. We didn't check this crystal or its elements' references for such a step. One could make its cell and energy wrong."], "structure": {"origin_choice": 2, "cell": {"a": 4.391, "c": 7.221}, "sites": [["Ba", "2c", 0.25, 0.25, 0.2043], ["Cl", "2c", 0.25, 0.25, 0.6493], ["F", "2a", 0.75, 0.25, 0]], "relaxed_in": "r²SCAN+D4", "starting_structure": "a measured one from the Crystallography Open Database", "before_relaxation": {"space_group": "P4/nmm", "origin_choice": 2, "cell": {"a": 4.394, "c": 7.225}, "sites": [["Ba", "2c", 0.25, 0.25, 0.2049], ["Cl", "2c", 0.25, 0.25, 0.6472], ["F", "2a", 0.75, 0.25, 0]]}}, "values": {"volume_Å3_per_atom": 23.21, "density_g_per_cm3": 4.57, "formation_energy_eV_per_atom": -3.682, "band_gap_eV": 5.94, "least_direct_gap_eV": 5.94, "magnetic_order": "none"}, "measured": ["Measured at an unlisted temperature: a = 4.394 Å and c = 7.225 Å (Sauvage, Acta Crystallographica B, 1974; COD 9013891). The relaxed volume is 0.2% smaller. In the measured cell, the relaxed fractional coordinates put every atom within 0.02 Å of its measured place."], "notes_on_the_results": {"notes": ["Relaxed BaClF: space group P4/nmm, 6 atoms in the primitive cell, 23.21 Å³ per atom, 4.57 g/cm³", "Neighbours: Ba has 4 F at 2.65 Å and 5 Cl (1 at 3.21 and 4 at 3.28 Å) [1 more Cl at 4.01 Å]. Cl has 5 Ba (1 at 3.21 and 4 at 3.28 Å). F has 4 Ba at 2.65 Å.", "Formation energy: −3.682 eV per atom, from bcc Ba (space group Im-3m), Cl₂ molecules and F₂ molecules.", "Magnetism: no moments survive from a start with parallel spins.", "Band gap (r²SCAN+D4): 5.94 eV, direct, at Γ."]}, "run_times": {"this_calculation": ["r²SCAN+D4 single point, 2 runs (6 atoms): 3 s (294 k-points) and 6 s (64 k-points, spin-polarised) on 4 vCPUs (AMD EPYC).", "r²SCAN+D4 relaxation (6 atoms, 64 k-points, 6 steps): 12 s on 4 vCPUs (AMD EPYC).", "r²SCAN+D4 single point with band energies, 2 runs (6 atoms, 64 k-points): 2 s (bands at 3 k-points) and 4 s (bands at 63 k-points) on 4 vCPUs (AMD EPYC).", "Together these used 1.8 vCPU-minutes."]}}